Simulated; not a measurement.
{"title": "Self-diffusion of Mo in orthorhombic MoN, by Mo vacancies", "series": ["Guests in orthorhombic MoN, on the Mo site"], "method": "Plane-wave PAW DFT in our DFT code, in a neutral periodic cell of the ideal crystal, of fixed size, at 0 K, with no zero-point energy or spin–orbit coupling. The learned potential PET-OMat-S 1.0 proposed starting structures, and gives none of the values. r²SCAN relaxed them with quicker settings: a 2×2×2 k-mesh, a smearing of 0.2 eV, coarser grids, larger cores for a host's late metals, and plane waves that fade out around 390 eV. r²SCAN's energies are single points at those structures, on a 7×7×6 mesh (interpolated from a coarser one) with that cutoff at 510 eV and a search for lower electronic and magnetic states, and are extrapolated from a smearing of 0.1 eV to none. PBEsol, RPBE and optB86b-vdW gave single points on the coarse mesh, with spin only where r²SCAN has moments and with those structures stretched to each one's own lattice, and take r²SCAN's correction for the mesh. ", "search": "The potential found 20 forms and tried 87 paths between them. r²SCAN then made 18 relaxations, screened the saddles that could matter by single points, and made 14 climbing-image elastic bands, from bent starts. No saddle's vibrations were calculated. The search allows one vacancy, within 4.8 Å of the guest, and at most one host atom on a wrong site, so it leaves out clusters of vacancies. This is diffusion through the perfect lattice, while in a real film grain boundaries are often much faster.", "definitions": "The guest is one marked atom of the host's. The migration barrier is the highest saddle of the lowest path found on which the guest can travel without end, over the defect's lowest form. The activation energy also has the cost of making the vacancy. A removed host atom goes to a reservoir at either of two limits. Each is where the host meets that pure element (body-centred cubic Mo; N₂ gas) or, if that comes first, where the other element's vacancies cost nothing. Each method has its own limits, which are named as in r²SCAN. These are outer bounds, which ignore antisites, the host's other compounds and any that the guest would form. A relaxation volume is by how much the defect would swell the crystal at a fixed shape (which the bulk modulus also assumes), and directions are on the conventional cell's three axes.", "known_errors": "Against measurements, the main method's activation energies with equilibrium vacancies, taken at a pure element's chemical potential or midway between the two and not at these records' narrower limits, were 51% off on average (2.25 eV, and at worst 101% too high, for Mo in MoSi₂) for 10 cases in TiC, ZrC, NbC, NiAl, MoSi₂, TiSi₂, CoSi₂ and TiN, and 9 were too high. That misses our mark for the values. The other functionals erred alike. The cell's size and the search's limits explain a part. The rest, which wasn't tested, is probably that real samples are off stoichiometry, and diffuse by clusters of defects or along boundaries. So diffusion in a real film may be many decades faster. The barrier wasn't checked apart from the other terms. In tests, a final mesh 1.6 times as dense moved 9 barriers by 0.01 eV on average (0.4% of their size, and 0.03 eV at most), and 21 vacancies' formation energies by 0.03 eV on average (1.4% of their size, and 0.13 eV at most). Cells of twice the size moved 14 barriers by 0.09 eV on average (3.0% of their size, and 0.39 eV at most), and 12 vacancies' formation energies by 0.07 eV on average (2.3% of their size, and 0.29 eV at most). VASP in our DFT code's place moved 7 barriers by 0.01 eV on average (0.3% of their size, and 0.02 eV at most), and 4 vacancies' formation energies by 0.01 eV on average (0.3% of their size, and 0.02 eV at most). The search can miss a lower path or form. Of 53 routes that a test searched again, twice as hard and with other potentials, 4 ended with a saddle or a resting form over 0.1 eV lower, and 2 with one that much higher, by up to 23% of the barrier. ", "doubts": ["Some of these results are doubtful; see the notes after them."], "host": {"name": "orthorhombic MoN", "structure": "MnP type, a distortion of the NiAs stacking, as a model of the hexagonal δ phase, which is unstable at 0 K in r²SCAN", "space_group": "Pnma (62)", "r²SCAN lattice constants, Å": [5.619, 2.854, 5.016], "r²SCAN bulk modulus, GPa": 355, "supercell": "96 sites, at least 10.24 Å from their images", "formation energy, eV per atom": {"r²SCAN": -0.51, "PBEsol": -0.61, "RPBE": -0.22, "optB86b-vdW": -0.59}, "r²SCAN mean Bader charges, e": {"Mo": 1.48, "N": -1.48}, "r²SCAN chemical potentials, in eV from the pure elements'": {"Mo-rich": {"Mo": 0.0, "N": -1.03}, "N-rich": {"Mo": -1.03, "N": 0.0}}}, "values": {"migration barrier, eV": {"r²SCAN": 2.62, "PBEsol": 3.07, "RPBE": 2.67, "optB86b-vdW": 2.91}, "vacancy's formation energy, eV": {"against pure Mo": {"r²SCAN": 1.04, "PBEsol": 1.07, "RPBE": 0.53, "optB86b-vdW": 1.07}, "Mo-rich": {"r²SCAN": 1.04, "PBEsol": 1.07, "RPBE": 0.53, "optB86b-vdW": 1.07}, "N-rich": {"r²SCAN": 0.01, "PBEsol": 0.0, "RPBE": 0.09, "optB86b-vdW": 0.0}}, "activation energy with equilibrium vacancies, eV": {"Mo-rich": {"r²SCAN": 3.66, "PBEsol": 4.14, "RPBE": 3.19, "optB86b-vdW": 3.99}, "N-rich": {"r²SCAN": 2.63, "PBEsol": 3.07, "RPBE": 2.75, "optB86b-vdW": 2.91}}, "directions": "That barrier is for travel in all three dimensions.", "agreement": "r²SCAN, PBEsol, RPBE and optB86b-vdW put the migration barrier from 2.62 to 3.07 eV, a spread of 17% of r²SCAN's value."}, "rates": {"about": "Each is log₁₀ of a rate in s⁻¹, as ν exp(−E/kT) with that functional's energy. ν is 4.3 THz, the frequency in a sine-shaped well of the limiting hop's r²SCAN height, length and mass. That leaves out the entropy and the number of equivalent hops, which can add two or more decades, and an error of 0.1 eV is 0.75 decades at 400 °C.", "one vacancy's passages over the highest saddle": {"100 °C": {"r²SCAN": -22.7, "PBEsol": -28.8, "RPBE": -23.4, "optB86b-vdW": -26.7}, "400 °C": {"r²SCAN": -7.0, "PBEsol": -10.4, "RPBE": -7.3, "optB86b-vdW": -9.2}, "800 °C": {"r²SCAN": 0.3, "PBEsol": -1.8, "RPBE": 0.1, "optB86b-vdW": -1.0}}}, "the lowest form, in r²SCAN": {"form": "The guest is on a site of Mo, 0.05 Å from its centre. Empty site: Mo (4.0 Å from the guest).", "guest's nearest atoms' distances, Å": {"N": [2.15, 2.16, 2.17, 2.19, 2.2, 2.2], "Mo": [2.63, 2.66, 2.79]}, "guest's Bader charge, e": 1.5, "guest's Bader volume, Å³": 10.7, "guest's moment, μB": 0.0, "relaxation volume, Å³": -5.4, "atoms around the guest (x y z from it, Å)": "N -1.49 1.36 0.76; N 1.35 1.39 -0.94; N 1.29 -1.46 -0.96; N 1.53 -0.05 1.56; N -1.50 -1.45 0.70; N -1.33 -0.03 -1.75; Mo 0.01 1.33 2.27; Mo 0.01 -1.43 2.25; Mo -0.01 2.79 0.04; Mo -2.81 0.03 -0.27; Mo 2.81 -0.10 -0.26; Mo -0.01 -2.93 0.02; Mo 0.00 1.34 -2.74; Mo -0.07 -1.46 -2.75"}, "the highest saddle, in r²SCAN": {"on a hop in which": "an atom of Mo moves 2.68 Å", "that atom's nearest atoms' distances, Å": {"N": [1.98, 1.99, 2.49, 2.5, 2.52, 2.53]}, "guest's nearest atoms' distances, Å": {"N": [2.07, 2.14, 2.15, 2.18, 2.24, 2.27], "Mo": [2.63, 2.68]}, "guest's Bader charge, e": 1.56, "guest's Bader volume, Å³": 10.8, "guest's moment, μB": 0.01, "relaxation volume, Å³": -1.7, "atoms around the guest (x y z from it, Å)": "N 1.36 -0.06 1.56; N 1.04 -1.62 -0.93; N 1.38 1.28 -1.05; N -1.56 1.36 0.68; N -1.51 -1.52 0.67; N -1.36 -0.06 -1.82; Mo -0.04 1.41 2.22; Mo -0.03 2.68 -0.06; Mo -0.05 -1.55 2.20; Mo -2.87 -0.11 -0.32; Mo -0.09 -3.03 -0.02; Mo -0.01 1.28 -2.80; Mo 0.04 -1.47 -2.83; Mo 2.78 -0.80 -1.41; N -1.38 -0.07 3.15; N 1.48 2.76 1.49"}, "path": {"about": "Energies here are r²SCAN's with the quicker settings, over form A, which is the lowest with the final ones. These hops can be repeated without end, and each round advances the guest by 2.81 Å along [1 0 0] on average.", "forms": {"A": {"energy, eV": 0.0, "form": "The guest is on a site of Mo, 0.05 Å from its centre. Empty site: Mo (4.0 Å from the guest)."}, "B": {"energy, eV": 0.0, "form": "The guest is on a site of Mo, 0.12 Å from its centre. Empty site: Mo (2.7 Å from the guest)."}, "C": {"energy, eV": 1.98, "form": "The guest lies off the sites, 1.39 Å from the nearest. Empty sites: Mo (1.4 Å from the guest), Mo (1.4 Å from the guest)."}, "D": {"energy, eV": 0.01, "form": "The guest is on a site of Mo, 0.09 Å from its centre. Empty site: Mo (2.7 Å from the guest)."}, "E": {"energy, eV": 0.0, "form": "The guest is on a site of Mo, 0.05 Å from its centre. Empty site: Mo (4.0 Å from the guest)."}, "F": {"energy, eV": 1.98, "form": "The guest is on a site of Mo, 0.08 Å from its centre. Empty or shared sites: Mo (3.2 Å from the guest), Mo (4.1 Å from the guest). An atom of Mo (3.4 Å from the guest) lies off the sites, 1.9 Å from an atom of N."}, "G": {"energy, eV": 0.0, "form": "The guest is on a site of Mo, 0.07 Å from its centre. Empty site: Mo (3.1 Å from the guest)."}, "H": {"energy, eV": 1.98, "form": "The guest is on a site of Mo, 0.08 Å from its centre. Empty or shared sites: Mo (3.2 Å from the guest), Mo (4.1 Å from the guest). An atom of Mo (3.4 Å from the guest) lies off the sites, 1.9 Å from an atom of N."}}, "hops": [{"from": "A", "to": "B", "in which": "an atom of Mo moves 2.69 Å", "top, eV": 2.64}, {"from": "B", "to": "C", "in which": "the guest moves 1.28 Å", "top, eV": 2.07}, {"from": "C", "to": "D", "in which": "the guest moves 1.34 Å", "top, eV": 2.35}, {"from": "D", "to": "E", "in which": "an atom of Mo moves 2.68 Å", "top, eV": 2.64}, {"from": "E", "to": "F", "in which": "an atom of Mo moves 1.28 Å", "top, eV": 2.07}, {"from": "F", "to": "G", "in which": "an atom of Mo moves 1.34 Å", "top, eV": 2.34}, {"from": "G", "to": "H", "in which": "an atom of Mo moves 1.28 Å", "top, eV": 2.07}, {"from": "H", "to": "A", "in which": "an atom of Mo moves 1.34 Å", "top, eV": 2.34}]}, "notes_on_the_results": {"doubts": ["With the quicker settings the perfect supercell distorts by itself, and gains 0.07 eV. Its defects may distort it differently, so their energies are uncertain by about that much."]}, "run_times": ["r²SCAN relaxation of the perfect supercell, in our DFT code (96 atoms): 48 s on 16 vCPUs (AMD EPYC).", "r²SCAN single points at the full cutoff, on the fine mesh with a search for lower electronic states, and on the coarse mesh, in our DFT code, 8 runs (95 to 96 atoms): 391 to 880 s each on 16 vCPUs (AMD EPYC).", "single points in PBEsol, RPBE, optB86b-vdW, in our DFT code, 3 runs (95 to 96 atoms): 63 to 4,796 s each on 8 vCPUs (AMD EPYC).", "relaxations of a reference crystal or molecule in each functional, in our DFT code, 6 runs (1 to 8 atoms): 6 to 66 s each on 8 vCPUs (AMD EPYC).", "a search for forms and paths with the learned potential PET-OMat-S 1.0, which only proposes structures (95 atoms): 829 s on 8 vCPUs (AMD EPYC).", "a stretch of the search for the lowest path, which is many r²SCAN relaxations and elastic bands, in our DFT code, 5 runs (95 atoms): 2,276 to 3,237 s each on 16 vCPUs (AMD EPYC).", "single points in HSE06, in our DFT code (95 atoms): 112 s on one H200.", "a search for single sites' forms with the learned potential PET-OMat-S 1.0, which only proposes structures (95 atoms): 493 s on 4 vCPUs (AMD EPYC).", "r²SCAN relaxations of one site, in our DFT code (95 atoms): 68 s on 8 vCPUs (AMD EPYC)."]}